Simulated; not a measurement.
{"formula": "Ca2CmO4", "space_group": "Pbam", "property": "relaxed structure and formation energy", "method": {"name": "r²SCAN", "program": "dft", "known_error": "On compounds of Pa to Cm in our tests, with or without rVV10, it missed over 50 measured formation enthalpies by 0.07 to 0.08 eV per atom and 147 volumes by 2.2% on average."}, "notes": ["DFT took every step of the relaxation. No distortion of lower symmetry was looked for, except any that an order of spins or orbitals brings, so the crystal may be unstable against one.", "The values with spin–orbit coupling rest on a further run, with no atom moved and the spins started along c. All the others leave it out. With Pa to Cm we haven't tested the coupling's effect on the formation energy against measurement, and it can differ much between functionals and between programs.", "The hull is built from a list of measured and predicted phases of these elements, in the same method. Most of those were relaxed by a learned potential and then loosely by DFT, which in a few left the potential's cell as it was.", "In our tests the cohesive energies of Th to Cm missed by up to 1 eV per atom.", "The density takes Cm's mass number as 247.", "A label such as O1 counts that element's sites, in the structure's order.", "The formation energy is relative to fcc Ca, antiferromagnetic distorted double hcp Cm and O₂ molecules.", "Our list of phases has no other structure of this formula, so none was compared.", "Nearly all the compounds of Cm from which the hull is built are copies of like elements' compounds, so a missing competing phase is likelier than usual.", "A partly filled 5f shell has several states in r²SCAN, and a calculation can end in one that is up to 0.1 eV per atom above the lowest, with another gap and another ranking of the magnetic orders.", "The moments on curium are the spins alone, without the orbital moment, which opposes the spin and is usually as large or larger. The real moments on curium, and their order, may be quite different, or they may vanish.", "Curium has no stable isotope, so this crystal is radioactive.", "r²SCAN can choose the wrong magnetic order, or give one to a crystal that really has none."], "values": {"formation_energy_eV_per_atom": -3.116, "energy_above_hull_meV_per_atom": 20, "cohesive_energy_eV_per_atom": 5.87, "band_gap_eV": 0.51, "gap_is_direct": false, "least_direct_gap_eV": 0.63, "density_g_per_cm3": 6.51, "volume_Å3_per_atom": 14.26, "magnetic_order": "antiferromagnetic", "kind_of_order_is_decided_in_this_method": true, "net_moment_μB_per_formula_unit": 0.0, "formation_energy_with_spin_orbit_eV_per_atom": -3.149, "band_gap_with_spin_orbit_eV": 0.62, "dimensions_of_bonding": 3, "is_polar": false, "nearest_neighbours_Å": {"Cm–O": 2.12, "Ca–O": 2.27}, "neighbours": {"Ca": "7 O (6 at 2.27 to 2.47 and 1 at 2.89 Å)", "Cm": "6 O (2 at 2.12 and 4 at 2.32 Å) [CmO₆ octahedron, angles 81 to 99°]", "O1": "3 Ca (1 at 2.27, 1 at 2.40 and 1 at 2.89 Å) and 2 Cm at 2.32 Å", "O2": "1 Cm at 2.12 Å and 4 Ca (2 at 2.45 and 2 at 2.47 Å)"}, "shortest_distances_of_other_pairs_Å": {"Ca–Ca": 3.26, "Cm–Cm": 3.52, "Ca–Cm": 3.53}, "lowest_mixture_of_other_formulas": [{"formula": "CaO", "space_group": "Fm-3m", "share_of_atoms": 0.571, "formation_energy_eV_per_atom": -3.219, "structure_is_from": "the Materials Project"}, {"formula": "CmO2", "space_group": "Fm-3m", "share_of_atoms": 0.429, "formation_energy_eV_per_atom": -3.026}], "energy_above_that_mixture_meV_per_atom": 20}, "structure": {"cell": {"a": 5.865, "b": 9.658, "c": 3.525}, "sites": [["Ca", "4g", 0.0671, 0.3241, 0], ["Cm", "2b", 0, 0, 0.5], ["O", "4g", 0.2452, 0.0446, 0], ["O", "4h", 0.1464, 0.7998, 0.5]], "relaxed_in": "r²SCAN", "before_relaxation": {"source": "a guess, made by putting other elements into another crystal's structure, with its cell estimated from like compounds, by learned potentials and a fit to DFT's volumes", "space_group": "Pbam", "cell": {"a": 5.747, "b": 9.844, "c": 3.469}, "sites": [["Ca", "4g", 0.0596, 0.3215, 0], ["Cm", "2b", 0, 0, 0.5], ["O", "4g", 0.241, 0.0386, 0], ["O", "4h", 0.1536, 0.7971, 0.5]]}}, "notes_on_the_results": {"notes": ["Through its 7 O, Ca shares faces with 2 Ca, edges with 3 Ca and 4 Cm, and corners with 6 Ca and 2 Cm. Through its 6 O, Cm shares edges with 8 Ca and 2 Cm, and corners with 4 Ca.", "The relaxed crystal is itself among the listed phases, one built by analogy with a form of Ca₂CeO₄.", "Its gap is called direct or indirect in the zone of the magnetic cell, which is twice as large as the crystal's primitive cell and folds its bands. r²SCAN puts the filled 5f levels of curium too high and the empty ones too low, so the real gap may be much wider than r²SCAN's, as it was by 1.5 to 2 eV in our tests of three dioxides.", "Spin–orbit coupling changes the gap by at most a third, and on average narrows the direct gaps by under a third of the least one, so the bands are taken not to be inverted by it."]}, "run_times": {"relaxation_and_ground_state": ["r²SCAN single point, 10 runs (spin-polarised): from 8 s (14 atoms, 60 k-points, light settings) to 88 s (28 atoms, 30 k-points, light settings) on 4 vCPUs, summing to 4.7 min.", "r²SCAN single point, 5 runs (spin-polarised): from 13 s (28 atoms, 45 k-points, light settings) to 63 s (14 atoms, 192 k-points) on 16 vCPUs (Intel Xeon), summing to 2.6 min.", "r²SCAN relaxation, 2 runs (spin-polarised): 90 s (14 atoms, 192 k-points, 10 steps) and 97 s (28 atoms, 96 k-points, 6 steps) on 16 vCPUs (Intel Xeon).", "r²SCAN single point with band energies, 4 runs (28 atoms, spin-polarised): from 30 s (36 k-points, bands at 14 k-points) to 75 s (96 k-points, bands at 88 k-points) on 16 vCPUs (Intel Xeon), summing to 3.5 min.", "r²SCAN+SOC single point with band energies, 2 runs (28 atoms, 36 k-points): 5.1 min (bands at 14 k-points) and 29 min (with a search for the band edges over many further k-points) on 16 vCPUs (Intel Xeon).", "Together these used 12 vCPU-hours."]}}